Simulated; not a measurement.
{"formula": "Ru2MnAl", "space_group": "P4/mmm", "property": "Bader charges", "method": {"name": "r²SCAN, with Bader's analysis of the density", "program": "our DFT code", "known_error": "In our tests on over 100 crystals, our DFT code's and VASP's mean charges of an element differed by 0.01 e in the median, and by about 0.3 e at most, in perchlorates, where our DFT code's match a calculation with all the electrons."}, "notes": ["A Bader charge is not an oxidation state: in a salt it's usually smaller, and in an alloy it also counts how the atoms share the space.", "Our own script averages the atoms' charges, and gives any maximum of the density on a bond between two like atoms of a non-metal or metalloid to those atoms.", "Electrons between the atoms, as in an electride, count as an atom's unless the density has a maximum there.", "The remaining notes are on the crystal's structure and ground state.", "r²SCAN can give a metal moments that are too large, or that the real one lacks, and can choose the wrong order."], "caution": "The crystal's structure or ground state is in some doubt; see the notes after the results.", "values": {"mean_charges_e": {"Ru": -1.36, "Mn": 0.72, "Al": 2.0}, "mean_basin_volumes_Å3": {"Ru": 18.9, "Mn": 9.8, "Al": 5.2}}, "structure": {"cell": {"a": 2.968, "c": 5.996}, "sites": [["Ru", "2g", 0, 0, 0.2478], ["Mn", "1c", 0.5, 0.5, 0], ["Al", "1d", 0.5, 0.5, 0.5]], "relaxed_in": "r²SCAN", "starting_structure": "a calculated one from the Open Quantum Materials Database"}, "ground_state": {"method": "r²SCAN", "program": "our DFT code", "energy_above_hull_meV_per_atom": 35, "magnetic_order": "antiferromagnetic"}, "notes_on_the_results": {"notes": ["The remaining notes are on the crystal's structure and ground state.", "The crystal lies 35 meV per atom above another structure of this formula, one from the Materials Project in space group Fm-3m.", "In its magnetic order, a distortion shifts atoms by up to 0.02 Å, which is averaged out in the structure that is given."]}, "run_times": {"this_property": ["Our DFT code, r²SCAN single point with Bader charges (16 atoms, 1,024 k-points, spin-polarised): 90 s on 16 vCPUs (Intel Xeon)."]}}